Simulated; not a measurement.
{"formula": "Er", "space_group": "P6_3/mmc", "property": "the elastic constants, and the bulk, shear and Young's moduli", "method": {"name": "small strains, starting from the crystal as relaxed in optB86b-vdW", "program": "VASP 6.6.1", "run_in": "optB86b-vdW", "as_run": ["VASP strained the relaxed crystal, in optB86b-vdW."], "in_general": "The cell is strained slightly along each independent direction, its atoms are relaxed, and the elastic constants are read from the stresses, in the ground state's own method and magnetic order. The moduli are Hill's means for a dense polycrystal at 0 K. They say how a perfect crystal gives at first, and nothing of when it yields or breaks. Our DFT code, VASP or ABINIT gives the forces and stresses, and our own scripts fit the constants to them. Outside our DFT code they also relax the atoms, and they correct VASP's stress for its cutoff.", "caveats": ["Our PAW files hold the 4f electrons of Er in the core, as those of a trivalent ion, so its 4f moments and levels are left out unless a method treats that shell by name."]}, "notes": ["VASP strained the relaxed crystal, in optB86b-vdW."], "values": {"bulk_modulus_in_GPa": 47, "shear_modulus_in_GPa": 30, "Young's_modulus_in_GPa": 75}, "structure": {"cell": {"a": 3.534, "c": 5.481}, "sites": [["Er", "2c", "1/3", "2/3", 0.25]], "relaxed_in": "optB86b-vdW", "starting_structure": "a measured one from the Crystallography Open Database"}, "notes_on_the_results": {"notes": ["Elastic constants in GPa (atoms relaxed under strains of about 2%, x along a and y in the plane of a and b): C₁₁ = 85.4, C₁₂ = 25.5, C₁₃ = 26.0, C₃₃ = 95.0, C₄₄ = 29.5.", "A polycrystal, by Hill's mean: bulk modulus 46.7 GPa, shear modulus 30.3 GPa, Young's modulus 74.7 GPa, Poisson's ratio 0.23."]}, "run_times": {"this_calculation": ["The learned potential PET-OMat, finite-difference Hessian to precondition DFT's relaxation, 4 runs (2 atoms): 1 to 11 s each on 4 vCPUs (Intel Xeon), summing to 22 s.", "VASP, optB86b-vdW relaxation in a fixed cell for the elastic constants, 4 runs (2 atoms, 7,935 k-points): from 58 s (1 step) to 7.6 min (3 steps) on 16 vCPUs, summing to 16 min.", "Together these used 4.2 vCPU-hours."]}}